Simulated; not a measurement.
{"molecule": "PH(CF3)", "what": "The cross section and rate for the ionisation of hydrido(trifluoromethyl)phosphorus by electrons, with its polarisability, in the gas", "formula": "CHF3P", "ligands": {"CF3": "trifluoromethyl"}, "about": "Each species is calculated as one molecule in vacuum, in its lowest form found. Molecules are chosen to fill series, and some have never been made.", "series": ["The ions of MH(CF3), in the gas", "The ions of PHX, in the gas", "The ions of PHₙ(CF3), in the gas", "The ions of PH₂₋ₙ(CF3)ₙ, in the gas"], "method": {"structure": "The lowest form found of the neutral, a doublet, from starts that the learned potential OrbMol-v2 proposed. It was relaxed in ωB97X-D3(BJ), in PySCF.", "cross_section": "The binary-encounter-Bethe (BEB) model of Kim and Rudd (Phys. Rev. A 50, 3954), a formula with no fitted constant, on the binding and kinetic energies of Hartree–Fock orbitals from PySCF 2.15.1. Those are in def2-TZVP. The level with the largest share (95%) of the orbital that ωB97X-D3(BJ)'s ion lacks is moved to ωB97M-V's vertical ionisation energy, as is any that lies above that, and the others keep Hartree–Fock's energies, which are often too deep. The rates depend strongly on those levels, so they're rougher than the peak. It's the total over all the ions that a collision gives, but leaves out excitation followed by autoionisation. Orbitals of like energies are listed together. Atoms beyond Ne have that basis uncontracted, and SBKJC core potentials, after Huo and Kim (Chem. Phys. Lett. 319, 576). Ionisation from those cores is left out.", "on_G₀W₀'s_levels": "The same sum, on ωB97X-D3(BJ)'s orbitals in that basis, with their binding energies from PySCF's G₀W₀ (density-fitted, by analytic continuation), and with no level moved. Each estimates a band of the photoelectron spectrum, without spin–orbit coupling, though beyond about 20 eV a real band often breaks up into satellites. Levels that DFT puts deeper than 40 eV only keep DFT's energies, and are marked so. A level's make-up is Löwdin's, in the free atoms' orbitals. Each spin has levels of its own, which only roughly stand for the ion's multiplets.", "dipole_and_polarisability": "ωB97M-V without its VV10 term, in PySCF, with all electrons in x2c-TZVPPall and diffuse functions. The polarisability is the electronic part alone, from the dipole in small static fields."}, "checks_against_measurements": ["On 13 measured peak cross sections of main-group molecules (etchants, CO2 and halides of Si, Ga, Ge and Sn), BEB on Hartree–Fock's levels is off by a mean of 1.54 Å² (20.6%), and it misses the limits that were set beforehand (20% in values, 50% in their differences, and 85% of those with the right sign). Its mean signed error is -9.8%, and its largest is 3.71 Å². Its differences between related molecules are 38% off, and 10 of the 11 that are clearly not zero have the right sign. On those 13, BEB on G₀W₀'s levels is off by 22.7%, and misses the limits too. On 7 more (alcohols, oxides of nitrogen and C2H2), which are too few to judge, the two are off by 12.5% and 20.6%, or 16.1% and 19.5% with a rough value for SiMe4.", "The rates, and the cross sections away from the peak, aren't checked.", "On 240 measured photoelectron bands up to 20 eV, of 50 small closed-shell molecules with no metal (matched in order), G₀W₀ is off by a mean of 0.24 eV (1.6%) and at most 1.0 eV, which passes the limit of 3% that was set beforehand. On 58 measured first bands of closed shells, many with heavy atoms, G₀W₀ is off by a mean of 0.15 eV (1.3%) and at most 0.5 eV, which passes the limit of 3% that was set beforehand. Radicals' aren't checked.", "On 16 measured polarisabilities (of hydrides, halides, three metallocenes and OsO4), ωB97M-V is off by a mean of 0.31 Å³ (3.6%), which passes the limit of 6% that was set beforehand, as do its trends. It had no case like this one, so this counts as unchecked."], "vertical_ionisation_energy_eV": {"ωB97M-V": 10.19, "PBE0-D3(BJ)": 10.45, "r²SCAN-D4": 10.5, "B2GP-PLYP-D3(BJ)": 10.35, "CCSD(T)": 10.34}, "Hartree–Fock_orbitals_[binding_eV,kinetic_eV,electrons]": [[11.2, 18.3, 1, "moved to the ionisation energy"], [12.0, 23.3, 1], [12.6, 27.4, 1], [14.6, 42.7, 2], [17.8, 94.5, 2], [18.2, 90.7, 4], [19.4, 84.3, 4], [19.8, 48.1, 1], [20.6, 55.4, 1], [22.4, 75.3, 4], [23.6, 48.1, 1], [24.4, 48.8, 1], [27.0, 67.8, 1], [27.4, 56.4, 1], [44.5, 105.3, 4], [47.0, 91.5, 2], [313.2, 436.5, 2], [716.8, 1013.4, 6]], "BEB_cross_section_Å²": {"12 eV": 0.156, "15 eV": 0.668, "20 eV": 1.69, "30 eV": 3.95, "50 eV": 6.32, "70 eV": 7.18, "100 eV": 7.44, "200 eV": 6.49, "500 eV": 4.14, "1000 eV": 2.6}, "its_peak": {"eV": 97, "Å²": 7.44}, "BEB_rate_coefficient_for_Maxwellian_electrons_m³_per_s": {"kT = 2 eV": {"value": 1e-16, "with_the_methods'_highest_and_lowest_ionisation_energies": [9.2e-17, 1e-16]}, "kT = 3 eV": {"value": 9.2e-16, "with_the_methods'_highest_and_lowest_ionisation_energies": [8.5e-16, 9.2e-16]}, "kT = 5 eV": {"value": 6.6e-15, "with_the_methods'_highest_and_lowest_ionisation_energies": [6.3e-15, 6.6e-15]}, "kT = 10 eV": {"value": 4e-14, "with_the_methods'_highest_and_lowest_ionisation_energies": [3.9e-14, 4e-14]}}, "on_G₀W₀'s_levels": {"G₀W₀_levels_[binding_eV,kinetic_eV,electrons,make-up]": [[10.5, 20.3, 1, "93% P 3p"], [11.7, 31.0, 1, "56% P 3p"], [12.1, 34.9, 1, "53% P 3p"], [13.7, 46.5, 2, "33% F 2p, 30% P 3p"], [15.4, 96.5, 2, "100% F 2p"], [16.0, 89.9, 4, "96% F 2p"], [17.0, 85.0, 4, "99% F 2p"], [18.0, 48.2, 1, "46% F 2p, 22% P 3s"], [18.4, 51.7, 1, "50% F 2p"], [20.3, 76.9, 4, "74% F 2p"], [21.4, 48.2, 1, "39% F 2p, 23% P 3s"], [21.9, 53.9, 1, "43% F 2p, 23% P 3s"], [23.9, 61.8, 1, "34% F 2p, 21% C 2s"], [24.0, 51.8, 1, "26% F 2p, 23% P 3s"], [38.2, 105.7, 4, "82% F 2s"], [40.9, 89.8, 2, "69% F 2s, 20% C 2s"], [286.6, 436.0, 2, "100% C 1s", "DFT's"], [674.9, 1012.8, 6, "100% F 1s", "DFT's"]], "BEB_cross_section_Å²": {"12 eV": 0.133, "15 eV": 0.673, "20 eV": 2.02, "30 eV": 4.68, "50 eV": 7.3, "70 eV": 8.23, "100 eV": 8.48, "200 eV": 7.36, "500 eV": 4.67, "1000 eV": 2.93}, "its_peak": {"eV": 95, "Å²": 8.49}, "BEB_rate_coefficient_for_Maxwellian_electrons_m³_per_s": {"kT = 2 eV": 1e-16, "kT = 3 eV": 9.8e-16, "kT = 5 eV": 7.5e-15, "kT = 10 eV": 4.6e-14}, "agreement": "Its first level, at 10.45 eV, is 3% above ωB97M-V's vertical ionisation energy. Its peak is 14% above that on Hartree–Fock's levels, and its rate at kT = 3 eV is 7% above theirs."}, "in_ωB97M-V": {"dipole_moment_D": 1.77, "mean_polarisability_Å³": 6.31}, "atoms_in_ωB97X-D3(BJ)_Å": "P 0.000 0.000 0.000; H 0.807 0.934 -0.696; F 2.485 -0.775 0.698; C 1.358 -0.299 1.264; F 1.691 0.824 1.929; F 0.961 -1.201 2.180", "run_times": ["ωB97X-D3(BJ) relaxations of a neutral species, with its vibrations, and its single points in four functionals and with spin–orbit coupling, and its ions at that structure, its Hartree–Fock orbitals and its dipole in small fields, in PySCF (6 atoms): 333 s on 4 vCPUs (AMD EPYC).", "ωB97X-D3(BJ) single points of a neutral and its cation, with the neutral's Hartree–Fock orbitals and G0W0 levels, in PySCF (6 atoms): 40 s on 4 vCPUs (AMD EPYC)."]}